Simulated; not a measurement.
{"formula": "Ag2NiGaF8", "space_group": "P2/m", "property": "dielectric response", "method": {"name": "PBEsol+U (U = 5 eV on Ag and 6.2 eV on Ni) perturbation theory, at 0 K, in its magnetic order", "program": "dft", "known_error": "In our tests of PBEsol on magnetic insulators, nearly all with a U, the electronic permittivity was typically 17% above the measured one (17 crystals, whose mean errors ran from 5 to 40%), and the static one typically 15% off, mostly too high, and at worst by about 43% (19, many measured at room temperature), but no tested crystal had a moment on a 4d or 5d metal."}, "notes": ["The remaining notes are on the crystal's structure and ground state.", "r²SCAN+U can choose the wrong magnetic order, or give one to a crystal that really has none."], "caution": "Some of these results are doubtful; see the notes after them.", "values": {"static_permittivity": null, "electronic_permittivity": null, "ionic_permittivity": null, "refractive_index": null, "principal_refractive_indices": null, "birefringence": null, "reflectance_below_the_gap": null, "electronic_polarisability_Å3_per_formula_unit": null, "static_permittivity_tensor": null, "electronic_permittivity_tensor": null, "born_charges_e": null, "infrared_active_frequencies_cm-1": null, "permittivity_that_each_adds": null, "other_optical_frequencies_cm-1": null, "highest_polar_longitudinal_frequency_cm-1": null}, "structure": {"cell": {"a": 5.093, "b": 6.25, "c": 5.068, "beta": 94.18}, "sites": [["Ag", "2i", 0, 0.2571, 0], ["Ni", "1g", 0.5, 0, 0.5], ["Ga", "1h", 0.5, 0.5, 0.5], ["F", "2m", 0.1861, 0, 0.2472], ["F", "2n", 0.1875, 0.5, 0.2772], ["F", "4o", 0.3668, 0.2668, 0.6953]], "relaxed_in": "r²SCAN+U (U = 2.4 eV on Ni)", "starting_structure": "a calculated one from the Alexandria database"}, "ground_state": {"method": "r²SCAN+U", "program": "dft", "energy_above_hull_meV_per_atom": 55, "magnetic_order": "ferromagnetic"}, "notes_on_the_results": {"notes": ["In r²SCAN+U the gap is under 0.3 eV, so the crystal was relaxed again in PBEsol+U, with a U of 5 eV on Ag and 6.2 eV on Ni. These results are for that crystal, and the structure that is given is the one from which it began. The new cell is 1.5% larger, and its gap on the k-mesh is 0.12 eV.", "The numbers that follow are only as calculated, and are too unsure to count as results. In PBEsol+U the least direct gap is only 0.24 eV, under our limit of 0.3 eV, below which the response to a field may not be converged.", "Electronic permittivity ε∞, with the ions held: 12.96 along b, and from 2.48 to 4.04 in the plane of a and c, with a mean of 6.50. Well below the gap and above the vibrations, the mean gives a refractive index of 2.549, and the birefringence is 2.025. The least direct gap is only 0.24 eV in PBEsol+U, whose gaps are usually too narrow, so the electronic permittivity and the figures that grow with it may be too large. In our tests r²SCAN's ε∞ was 7% above measurement in GaAs, but 29% in Cu₂O, whose band edge has d states.", "Born charges in e, as means over directions: Ag +1.36 (principal values +0.66, +1.49 and +1.93), Ni +2.26 (principal values +1.55, +2.59 and +2.63), Ga +3.57 (principal values +2.51, +3.97 and +4.22), F1 +0.90 (principal values −1.73, −0.47 and +4.90), F2 −2.76 (principal values −5.87, −1.92 and −0.51), F3 −1.20 (principal values −1.95, −0.89 and −0.77).", "The static permittivity is too unsure to count as a result. A vibration at Γ is imaginary, at 308i cm⁻¹, so in PBEsol+U the crystal would distort, unless zero-point motion or heat holds it. The ions' response holds only at a minimum. Moving the atoms along the vibration at 308i cm⁻¹ would lower the space group to P2. From the electrons and the real vibrations alone, the static permittivity would be 15.5 along b, and from 6.81 to 8.14 in the plane of a and c, with a mean of 10.1. That leaves out a polar vibration that came out imaginary or at zero, so a real crystal's value may be far higher for a field along that vibration's dipole.", "Optical vibrations at Γ, without the longitudinal shift, run from 308i to 523 cm⁻¹, and number 33. The lowest optical vibration's kinetic energy is 98% F, and the highest one's 99% F. With the field that a long polar wave brings, the highest frequency in any direction is 526 cm⁻¹, and that vibration's kinetic energy is 77% F and 17% Ga.", "By site, the lowest vibration's kinetic energy is 51% F1 and 45% F2.", "The remaining notes are on the crystal's structure and ground state.", "The crystal has moments on Ag, which has no U, and in our tests on such compounds so narrow a gap in r²SCAN+U was typically a seventh of HSE06's."]}, "run_times": {"this_property": ["PBEsol+U single point, 5 runs (12 atoms, spin-polarised): from 6 s (36 k-points, light settings) to 37 s (256 k-points) on 4 vCPUs (AMD EPYC), summing to 72 s.", "PBEsol+U search for the lowest filling of the orbitals, 2 runs (12 atoms, 20 k-points, spin-polarised, light settings): 8 to 14 s each on 4 vCPUs (AMD EPYC).", "PBEsol+U relaxation, 2 runs (12 atoms, spin-polarised): 12 s (224 k-points, 2 steps) and 19 s (120 k-points, 8 steps) on 16 vCPUs (AMD EPYC).", "PBEsol+U single point with band energies, 2 runs (12 atoms, 224 k-points, spin-polarised): 15 s (bands at 73 k-points) and 19 s (bands at 225 k-points) on 16 vCPUs (AMD EPYC).", "PBEsol+U DFPT Γ-point phonons, permittivity and Born charges with their ground state (12 atoms, 224 k-points, further k-points of its own for the field's response, spin-polarised): 2.2 min on 16 vCPUs (AMD EPYC).", "Together these used 58 vCPU-minutes."]}}